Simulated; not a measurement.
{"formula": "ZnCr5Se8", "space_group": "F-43m", "property": "magnetic moments under pressure", "method": {"name": "r²SCAN, from cells of slightly less and more volume with the shape and atoms relaxed, at 0 K", "program": "dft", "known_error": "In our tests of r²SCAN on three strongly magnetic metals, the net moment's fall with pressure was within 12% of the measured one in two of them, but three times too small in YFe₂, and in 29 crystals whose d ln m/d ln V was 1 or more, another meta-GGA found no magnetic order in half, and typically differed by a factor of two in the rest."}, "notes": ["r²SCAN can give V, Cr or Mn moments that are too large, or that the real metal lacks, and may then make it far too soft. In one test, on ten metals in which a third or more of the atoms were of those elements and had at least 1 μB, three bulk moduli were 24 to 43% below the measured ones, and the rest within 18%.", "The remaining notes are on the crystal's structure and ground state.", "Without a U, r²SCAN can turn an insulating sulfide or selenide with moments into a metal, as r²SCAN did GaV₄S₈ in our tests, though most such metals had no gap in HSE06 either.", "r²SCAN can give a metal moments that are too large, or that the real one lacks, and can choose the wrong order.", "r²SCAN's large moments on Cr made several metals' volumes over 5% too large in our tests."], "caution": "Some of these results are doubtful; see the notes after them.", "structure": {"cell": {"a": 10.573}, "sites": [["Zn", "4a", 0, 0, 0], ["Cr", "4c", 0.25, 0.25, 0.25], ["Cr", "16e", 0.625, 0.625, 0.625], ["Se", "16e", 0.3847, 0.3847, 0.3847], ["Se", "16e", 0.8656, 0.8656, 0.8656]], "relaxed_in": "r²SCAN", "starting_structure": "a calculated one from the Alexandria database"}, "values": {"log_moment_slope_with_log_volume": 0.38, "hydrostatic_bulk_modulus_GPa": 76.8}, "ground_state": {"method": "r²SCAN", "program": "dft", "energy_above_hull_meV_per_atom": 27, "magnetic_order": "ferromagnetic"}, "notes_on_the_results": {"notes": ["With 2% less and more volume (steps of 0.02 in ln V), and the shape and atoms relaxed, in the same magnetic order, the pressure changes by +1.60 and −1.47 GPa, which is a bulk modulus of 76.8 GPa.", "The integral of the spin density's size, which is 1.36 μB per atom, changes by −0.75% when squeezed and by +0.77% when stretched, so d ln m/d ln V is 0.38. The net moment doesn't change.", "In this method a strain lowers the structure's energy, so it is mechanically unstable, and these results are for it with its symmetry kept.", "The remaining notes are on the crystal's structure and ground state.", "The gap depends on the magnetic order: on the k-points of the final runs in r²SCAN, an order with opposed spins at +19.4 meV per Cr has a gap of about 0.4 eV, where the given order has none.", "The Cr ions lie on a symmetry axis and, by a rough count from the net moment, may have their d level partly filled, and no run started from a Jahn–Teller distortion that alternates from ion to ion. So r²SCAN could have missed a gap that needs such a distortion, or an order of the orbitals or charges.", "The ground state's Fermi level lies about 0.4 eV below a gap of about 0.3 eV, with 1 hole between them for every 14 atoms."]}, "run_times": {"this_property": ["r²SCAN relaxation in a fixed cell, 3 runs (14 atoms, 7×7×7 k-mesh, spin-polarised): from 32 s (1 step) to 54 s (3 steps) on 16 vCPUs (AMD EPYC), summing to 2.2 min."]}}